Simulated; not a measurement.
{"formula": "C4H12Br4PtS2", "space_group": "P2_1/c", "property": "orbital make-up of the electronic states", "method": {"name": "r²SCAN+rVV10, with Löwdin's projections of the states", "program": "our DFT code", "known_error": "In our tests on 61 crystals, our DFT code and VASP agreed within 0.05 eV on a centre and 1 point on a share nine times in ten, but another choice of orbitals often changes a share by 10 to 60% of itself, and typically moves a centre by 0.1 eV, or by 0.3 for an early metal's d and 0.7 for a metal's p."}, "notes": ["Our DFT code projects the states on free atoms' orbitals, made orthogonal by Löwdin's method, and our own script averages over energy, so counts and shares are approximate.", "A shell's centre is the mean energy of the middle 80% of its filled states, over all its element's atoms, and its marks are the means around their 10% and 90% points. Its count includes its share of the bonds, so a formally empty shell has one too.", "Energies are from the valence-band top, and states are counted down to −12 eV, or −17 for C 2p, S 3p and Br 4p. A shell may have gaps between its marks, so its centre is a mean and needn't be a level. Weight in a distant band can pull a mark far out, and the centre too.", "The shares of the highest filled and the lowest empty state are means over any states that are degenerate with them. Those within 0.3 eV can differ, since a flatter band nearby can outweigh that state.", "The rest of the states lies in shells that aren't named, such as most elements' outer s, or in no orbital, as between the atoms. Most metals' empty p shells aren't projected on, so their neighbours' counts and shares take in part of that weight.", "These states are calculated without spin–orbit coupling, which would split Br 4p and Pt 5d."], "caution": "The crystal's structure or ground state is in some doubt; see the notes after the results.", "values": {"filled_shells": {"Pt 5d": {"electrons_per_atom": 8.3, "centre_eV": -3.33, "lower_mark_eV": -5.0, "upper_mark_eV": -0.5}, "C 2p": {"electrons_per_atom": 3.4, "centre_eV": null, "lower_mark_eV": null, "upper_mark_eV": -2.9}, "H 1s": {"electrons_per_atom": 0.6, "centre_eV": -4.94, "lower_mark_eV": -8.8, "upper_mark_eV": -2.7}, "S 3p": {"electrons_per_atom": 3.9, "centre_eV": null, "lower_mark_eV": null, "upper_mark_eV": -0.8}, "Br 4p": {"electrons_per_atom": 5.4, "centre_eV": -1.16, "lower_mark_eV": -3.9, "upper_mark_eV": -0.1}}, "shares_within_0.3_eV_of_the_valence_band_top_percent": {"Br 4p": 83, "Pt 5d": 10, "S 3p": 4, "C 2p": 1, "H 1s": 1, "the rest": 1}, "shares_within_0.3_eV_of_the_conduction_band_bottom_percent": {"Br 4p": 60, "Pt 5d": 34, "S 3p": 1, "C 2p": 1, "the rest": 4}, "shares_of_the_highest_filled_state_percent": {"Br 4p": 86, "S 3p": 8, "Pt 5d": 4, "C 2p": 1, "H 1s": 1, "the rest": 1}, "shares_of_the_lowest_empty_state_percent": {"Br 4p": 57, "Pt 5d": 35, "S 3p": 1, "H 1s": 1, "C 2p": 1, "the rest": 5}}, "structure": {"cell": {"a": 7.199, "b": 7.057, "c": 13.12, "beta": 111.14}, "sites": [["Pt", "2a", 0, 0, 0], ["C", "4e", 0.2721, 0.2225, 0.3938], ["C", "4e", 0.298, 0.1147, 0.5975], ["H", "4e", 0.1814, 0.2211, 0.8143], ["H", "4e", 0.2292, 0.1104, 0.6589], ["H", "4e", 0.3196, 0.0793, 0.3834], ["H", "4e", 0.3351, 0.5293, 0.0812], ["H", "4e", 0.3984, 0.1858, 0.9351], ["H", "4e", 0.4273, 0.2076, 0.6226], ["S", "4e", 0.1148, 0.1967, 0.472], ["Br", "4e", 0.1522, 0.6784, 0.385], ["Br", "4e", 0.2957, 0.5764, 0.6649]], "relaxed_in": "r²SCAN+rVV10", "starting_structure": "a measured one from the Crystallography Open Database"}, "ground_state": {"method": "r²SCAN+rVV10", "program": "our DFT code", "energy_above_hull_meV_per_atom": 0, "magnetic_order": "none"}, "notes_on_the_results": {"notes": ["Part of C 2p lies far down, among the s bands, which pull its lower mark down to −7.3 eV, and can pull its centre too, which comes out at −4.83 eV, so neither is given as a value.", "Part of S 3p lies far down, among the s bands, which pull its lower mark down to −9.3 eV, and can pull its centre too, which comes out at −3.77 eV, so neither is given as a value.", "The remaining notes are on the crystal's structure and ground state.", "In our tests on crystals of molecules, so narrow a gap in r²SCAN+rVV10 was typically 25 to 40% narrower than HSE06's."]}, "run_times": {"this_property": ["Our DFT code, r²SCAN+rVV10 single point with density of states (46 atoms, 48 k-points, 320-point k-mesh for the density of states): 62 s on 16 vCPUs (AMD EPYC)."]}}